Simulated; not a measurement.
{"film": "amorphous In–Ga–Zn oxide (In:Ga:Zn = 1:3:6)", "defect": "an oxygen vacancy", "method": "Plane-wave PAW DFT in VASP 6.6.1, with the potentials In_d, Ga_d_GW, Zn, O and H, at 450 eV, in a periodic amorphous cell of about 72 metal atoms, made self-consistent at the one k-point (¼, ¼, ¼). Each run begins with a rough one in PBEsol, which in a charged cell gives a BRMIX warning, as it starts from neutral atoms. Every run is a single point at a structure that r²SCAN relaxed in our DFT code, in a cell that a learned potential had quenched. A defect's structure is a minimum from a search about one site. It needn't be the lowest there, nor its charge the stable one. The cell has one defect for about 100 O, and a uniform background cancels any charge. Its O are matched to the perfect film's by the least movement, which also names any vacant site, and a distance from the defect is from the nearest of that site and its H. The O K edge is the absorption of X-rays by one O's 1s electron, in the dipole approximation, as the mean of three polarisations. The cell is made self-consistent, without spin, with a whole 1s electron or half of one taken from that O and from the cell, in the meta-GGA r²SCAN or LAK. With that density held, the empty levels are found at four special k-points. A line's energy is its level, plus the cost in total energy of the whole hole in the same functional, plus one constant for each method, which puts crystalline ZnO's highest peak at 537.6 eV, the median of seven published spectra, which span 1.1 eV. Lines are Gaussians, 1 eV wide at half height, and there are no vibrations or excitations of a second electron. Everything is for 528 to 548 eV. The edge is where the cross-section first reaches 0.25 Mb, the mean energy is weighted by it, and a peak is a maximum that stands out by 3% of the highest. An initial-state shift is the depth of r²SCAN's 1s level with no hole, less the mean in the perfect cell. For that, the levels of the half of the atoms that lie furthest from the defect are aligned with the perfect cell's. The O is the hydroxyl's, or at a vacancy the one within 4 Å whose level the vacancy changes most, up or down. It's compared with the O at the same site of the perfect film. A film's spectrum would be the mean over all its O. The initial-state shifts aren't corrected for the charged defect's periodic images or background. In, Ga and Zn count as bonded to O within 2.65, 2.35 and 2.5 Å, and to H within 2.45, 2.2 and 2.25, and H to O within 1.3.", "film's_making": "The film is modelled by 8 cubic, periodic and stoichiometric cells of 154 atoms, with no surface and no hydrogen of their own. A learned potential cooled each from a melt, at 10 K/ps from 1,900 to 700 K, at no pressure. r²SCAN relaxed the cells to zero pressure, though a cube keeps a shear stress of about 1 GPa, and aged them: it put a vacancy (neutral, and +2) or a proton at each O, or a hydride beside each metal atom, relaxed, undid that and relaxed again, and kept any form that was over 0.04 eV lower with no O–O or metal–metal bond. A wider search can still find lower ones. A sputtered or ALD film isn't made so, and its structure may differ.", "known_errors": "At three sites in r²SCAN with a whole hole, a 3×3×3 mesh in place of the four k-points changed the cross-section by 1% on average, and moved the edge and peaks by at most 0.1 eV, though a faint peak can come or go. No larger cell was tried, and no second code has repeated a spectrum.", "lab_check": "Six measured peaks of crystalline β-Ga₂O₃, In₂O₃ and Mg(OH)₂ were compared with our nearest ones. On the scale that we had fixed beforehand, from the highest peaks of ZnO and MgO, r²SCAN's with a whole hole were 1.0 eV off on average, or 30% of the peaks' spacing, which misses our bar of 15%. That matched different peaks of MgO, so after seeing the spectra we set the scale here on ZnO alone. On it the miss is 0.5 eV (15%) with a whole hole in either functional, which is no fresh test. Half a hole does as well on the oxides, but gives no separate first peak in the hydroxide. The heights weren't checked, and we found no measured spectrum of a film like these or of a defect.", "series": "O K edges: oxygen vacancies in amorphous In–Ga–Zn oxide (In:Ga:Zn = 1:3:6)", "cell": {"name": "cell 5, site 107", "atoms_with_no_defect": "In7 Ga21 Zn42 O84", "side_Å": 12.36, "film's_density_g/cm³": 5.44}, "charge": "+2", "metals_about_the_vacant_site_in_the_perfect_film": "Ga2Zn", "atoms_within_4_Å_of_the_defect_or_described_below,_by_their_numbers_in_this_cell,_xyz_in_Å": "the vacant site: 0.00 0.00 0.00; Ga 13: -1.52 1.27 -0.16; O 146: -1.10 0.93 1.66; Zn 31: 0.38 -0.11 2.49; O 151: -0.33 2.34 -1.12; O 133: 2.31 1.57 0.39; O 145: 1.77 -1.27 1.88; O 144: -2.28 0.58 -1.71; O 88: 0.07 -1.79 -2.43; Zn 42: 2.99 -0.20 0.73; O 84: 1.39 0.77 -2.74; Ga 25: 1.75 -1.08 -2.50; O 119: 3.00 -1.06 -1.12; Zn 49: -0.86 1.48 -2.92; O 125: -0.62 -2.89 1.72; Zn 30: 2.47 1.96 -1.49; O 91: -3.21 1.85 0.39; Ga 8: 1.93 2.67 1.77; O 139: 1.25 1.64 3.16; Zn 39: -3.13 0.79 2.02; In 4: 1.47 -3.39 1.45", "about_this_form": ["The film doesn't go back once this defect is undone, so its changes include a lasting rearrangement."], "O": "atom 146", "is": "the most changed O within 4 Å", "neighbours_(and_how_many_O_each_metal_has)": "Ga at 1.90 Å (4 O), Zn at 1.99 Å (4 O), Zn at 2.07 Å (4 O), Zn at 2.10 Å (4 O)", "from_the_defect_Å": 2.2, "in_the_perfect_film": "Zn at 1.92 Å (4 O), Zn at 1.94 Å (5 O), Zn at 1.97 Å (5 O), Zn at 2.01 Å (5 O)", "moved_from_there_Å": 1.31, "initial-state_shift_in_r²SCAN_eV": 1.04, "of_which_the_change_from_the_perfect_film_eV": 1.49, "absorption_in_the_perfect_film": {"cross-section_in_Mb_at_every_0.5_eV_from_528_eV": {"r²SCAN, whole hole": "0.00 0.00 0.00 0.00 0.00 0.01 0.04 0.11 0.24 0.40 0.58 0.76 0.91 1.00 0.99 0.88 0.75 0.71 0.65 0.62 0.63 0.59 0.54 0.55 0.56 0.55 0.51 0.49 0.55 0.60 0.60 0.62 0.60 0.53 0.51 0.47 0.40 0.37 0.35 0.34 0.35", "r²SCAN, half a hole": "0.00 0.00 0.00 0.00 0.01 0.04 0.09 0.17 0.27 0.38 0.53 0.70 0.82 0.94 1.03 0.99 0.94 0.87 0.77 0.75 0.74 0.70 0.69 0.67 0.65 0.61 0.57 0.58 0.63 0.67 0.71 0.75 0.73 0.71 0.64 0.55 0.49 0.44 0.40 0.40 0.42", "LAK, whole hole": "0.00 0.00 0.00 0.00 0.00 0.02 0.06 0.15 0.30 0.45 0.62 0.77 0.92 0.99 0.92 0.78 0.71 0.67 0.60 0.60 0.61 0.55 0.51 0.52 0.54 0.53 0.49 0.46 0.52 0.58 0.58 0.59 0.58 0.52 0.50 0.46 0.39 0.37 0.34 0.33 0.35"}, "peaks_in_eV_(and_Mb)": {"r²SCAN, whole hole": "534.7 (1.01), 543.6 (0.62)", "r²SCAN, half a hole": "535.0 (1.03), 543.5 (0.75)", "LAK, whole hole": "534.4 (0.99), 540.0 (0.54), 543.6 (0.59)"}, "edge_eV": {"r²SCAN, whole hole": 532.02, "r²SCAN, half a hole": 531.89, "LAK, whole hole": 531.83}, "mean_energy_eV": {"r²SCAN, whole hole": 539.07, "r²SCAN, half a hole": 539.3, "LAK, whole hole": 538.98}}, "absorption_with_the_defect": {"cross-section_in_Mb_at_every_0.5_eV_from_528_eV": {"r²SCAN, whole hole": "0.00 0.00 0.00 0.00 0.00 0.00 0.01 0.05 0.14 0.41 0.85 1.16 1.21 1.08 1.06 1.12 0.98 0.78 0.68 0.63 0.53 0.45 0.46 0.45 0.41 0.37 0.36 0.36 0.37 0.38 0.40 0.44 0.45 0.45 0.50 0.55 0.52 0.48 0.46 0.43 0.43", "r²SCAN, half a hole": "0.00 0.00 0.00 0.00 0.00 0.00 0.02 0.06 0.17 0.37 0.65 1.00 1.22 1.23 1.24 1.25 1.17 1.03 0.97 0.88 0.71 0.66 0.62 0.55 0.49 0.45 0.42 0.42 0.42 0.45 0.50 0.50 0.49 0.53 0.60 0.62 0.60 0.57 0.51 0.50 0.49", "LAK, whole hole": "0.00 0.00 0.00 0.00 0.00 0.00 0.02 0.08 0.20 0.56 0.96 1.14 1.09 1.00 1.03 1.06 0.89 0.72 0.66 0.60 0.50 0.43 0.44 0.42 0.39 0.36 0.35 0.36 0.36 0.35 0.36 0.43 0.44 0.44 0.48 0.53 0.50 0.47 0.46 0.43 0.42"}, "peaks_in_eV_(and_Mb)": {"r²SCAN, whole hole": "533.8 (1.22), 535.4 (1.12), 545.5 (0.55)", "r²SCAN, half a hole": "535.4 (1.26), 545.3 (0.62)", "LAK, whole hole": "533.6 (1.14), 535.3 (1.07), 545.6 (0.53)"}, "edge_eV": {"r²SCAN, whole hole": 532.26, "r²SCAN, half a hole": 532.23, "LAK, whole hole": 532.09}, "mean_energy_eV": {"r²SCAN, whole hole": 538.7, "r²SCAN, half a hole": 538.9, "LAK, whole hole": 538.61}}, "change_from_the_perfect_film_eV": {"edge": {"r²SCAN, whole hole": 0.24, "r²SCAN, half a hole": 0.33, "LAK, whole hole": 0.26}, "mean energy": {"r²SCAN, whole hole": -0.38, "r²SCAN, half a hole": -0.4, "LAK, whole hole": -0.37}}, "run_times": ["r²SCAN ground state, with core levels and field gradients, in VASP, 2 runs (153 to 154 atoms): 359 to 549 s each on 16 vCPUs (AMD EPYC).", "r²SCAN single point with a core hole, and its absorption at that density, in VASP, 2 runs (153 to 154 atoms): 1,397 to 2,157 s each on 16 vCPUs (AMD EPYC).", "r²SCAN single point with half a core hole, and its absorption at that density, in VASP, 2 runs (153 to 154 atoms): 1,344 to 1,481 s each on 16 vCPUs (AMD EPYC).", "LAK single point with a core hole, and its absorption at that density, in VASP, 2 runs (153 to 154 atoms): 1,856 to 1,948 s each on 16 vCPUs (AMD EPYC).", "LAK ground state, with core levels and field gradients, in VASP, 2 runs (153 to 154 atoms): 423 to 747 s each on 16 vCPUs (AMD EPYC)."]}